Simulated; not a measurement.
{"formula": "LaAg2BiO2Se2", "space_group": "P4mm", "property": "large polarons", "method": {"name": "r²SCAN, by Fröhlich's model and Feynman's solution of it, from the band masses, the Born charges and the vibrations at Γ", "program": "dft", "known_error": "In our tests on six simple semiconductors and halides, the electrons' coupling lay within 20% of the value that follows from measurements in five (listed by Devreese, arXiv:cond-mat/0004497) and was half of it in CuCl (whose measured phonon we took from memory), and holes, edges of d or f bands and compounds of Pb, Bi or Po weren't tested."}, "notes": ["Spin–orbit coupling is left out. Where an edge is made of the levels of Bi or Se, other than s levels, it can change that carrier's mass severalfold, and the other values change with the mass.", "Masses are in electron masses, at the polar phonons' energy from each band edge, and α is the Fröhlich coupling. The model leaves out short-range forces, which can trap a carrier whatever its α.", "The remaining notes are on the crystal's structure and ground state.", "The ground state's two gaps alone don't show whether spin–orbit coupling has inverted the bands.", "r²SCAN puts Cu's and Ag's filled d levels too high, so such a compound's gap is typically 0.6 to 1.1 eV too narrow, and can close.", "With spin–orbit coupling a gap in r²SCAN is usually too narrow, unless the bands are inverted, so it needn't be nearer the real one than the gap without."], "caution": "Some of these results are doubtful; see the notes after them.", "values": {"electron_frohlich_coupling": 1.3, "electron_polaron_binding_meV": 30, "electron_polaron_mass_m_e": 0.26, "hole_frohlich_coupling": 3.31, "hole_polaron_binding_meV": 79, "hole_polaron_mass_m_e": null, "mean_longitudinal_polar_phonon_meV": 23}, "structure": {"cell": {"a": 4.066, "c": 9.49}, "sites": [["Ag", "2c", 0.5, 0, 0], ["La", "1a", 0, 0, 0.3693], ["Bi", "1b", 0.5, 0.5, 0.6255], ["O", "2c", 0.5, 0, 0.5044], ["Se", "1a", 0, 0, 0.8064], ["Se", "1b", 0.5, 0.5, 0.204]], "relaxed_in": "r²SCAN", "starting_structure": "a calculated one from the Open Quantum Materials Database"}, "ground_state": {"method": "r²SCAN", "program": "dft", "energy_above_hull_meV_per_atom": 11, "magnetic_order": "none"}, "notes_on_the_results": {"notes": ["ε∞ is 8.98 and ε₀ is too large to be sure of, and 1/ε∞ − 1/ε₀, as a mean over directions, is 0.106. The longitudinal polar modes that screen most lie between 8 and 58 meV. One mean stands for them only roughly.", "Electrons, at Z: the conductivity mass is 0.20, and α uses ⟨√m⟩² = 0.21. Summed over the polar modes, α is 1.30, and with a mean phonon of 23 meV the length √(ħ/2mω) is 27.9 Å. The polaron is bound by 30.4 meV, and its mass is 0.26. By direction and band, the masses run from about 0.15 to 0.55 or more, so one mass stands for them only roughly.", "Holes, at R: the conductivity mass is 0.74, and α uses ⟨√m⟩² = 1.4. Summed over the polar modes, α is 3.31, and with a mean phonon of 23 meV the length √(ħ/2mω) is 11.1 Å. The polaron is bound by 78.6 meV, and its mass is 2.7. With the band's anisotropy, the coupling adds to the polaron's mass, to first order, as α = 5.63 would in a round band. By direction and band, the masses run from about 0.26 to 23 or more, so one mass stands for them only roughly. The polaron's mass counts as no value, since at so strong a coupling it rises steeply with any error in α, and the carrier may trap itself. Another valley at Γ, 0.07 eV further from the gap, is left out.", "Each band within 0.12 eV of an edge is calculated out to 0.4 Å⁻¹ from it, and interpolated smoothly between the calculated directions. The conductivity mass is from the carriers' mean squared speed in those bands, by Boltzmann's weights. Their kT is set to two fifths of the phonons' energy, so that a parabolic band's current would be carried at that energy.", "For the coupling and the range of masses, a band is taken as a parabola in each direction, which understates α and the polaron's mass where it flattens further out. Where it doesn't reach the phonons' energy, the parabola is fitted where it comes nearest to that, and is rough. In the coupling, a split-off band counts by its Boltzmann factor at 300 K, or is left out if it's over 0.04 eV away and flat in some direction. A polaron's mass is the conductivity mass times the factor that Feynman's whole solution gives for the ellipsoid that best fits its band.", "The lowest vibration at Γ, at 17 cm⁻¹, is too near zero to tell whether the crystal would distort.", "In this method a strain lowers the structure's energy, so it is mechanically unstable, and these values are for it undistorted.", "With so narrow a calculated gap, ε∞ and a light band's mass can be far off, and the polarons' values with them.", "Spin–orbit coupling may invert the bands, and these values, which leave it out, could then be far off."]}, "run_times": {"this_property": ["r²SCAN DFPT Γ-point phonons, permittivity and Born charges with their ground state (8 atoms, 144 k-points, 486-point k-mesh for the density and further k-points of its own for the field's response): 91 s on 16 vCPUs (AMD EPYC).", "r²SCAN DFPT Γ-point phonons with their ground state (8 atoms, 576 k-points): 72 s on 16 vCPUs (AMD EPYC).", "r²SCAN single point with band energies, 5 runs (8 atoms, 144 k-points): from 10 s (bands at 1 k-point) to 16 s (bands at 56 k-points) on 4 vCPUs (AMD EPYC), summing to 63 s.", "r²SCAN single point with band energies, 3 runs (8 atoms, 144 k-points, bands at 10 k-points): 8 to 17 s each on 4 vCPUs (Intel Xeon), summing to 37 s.", "Together these used 50 vCPU-minutes."]}}